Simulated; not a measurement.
{"series": "Core levels after adsorption of Sn(NMe2)4 on the bare (100) faces of group IV", "what_changes": "the crystal", "about": "These values are gathered from the members' own records, and the series may have further members that aren't given here. A pair of members is compared in the methods that have both. The methods disagree on it if two put it in opposite orders, each by more than any stated margin, and it's otherwise too close to tell if one is within that margin. Signs are counted likewise. A percentage is null where the mean size is within the margin. Agreement between methods doesn't show that they're right.", "quantities": [{"quantity": "Sn 3d5/2 binding energy from the clean face's vacuum level, in eV", "methods_and_checks": ["Plane-wave PAW DFT in VASP 6.6.1, as the difference of total energies with and without a core hole, corrected on a surface for the hole's periodic images. Each functional takes the same structure, which r²SCAN+rVV10 in our DFT code relaxed, mostly from a learned potential's proposal. Each element's binding energies are tied to one measured line, so the functionals' agreement on their size shows little, and it's their changes between members that test them. The runs have a frozen core, and on our test molecules r²SCAN's 2p shifts of Al, Si, P and S were on average 6 to 7% larger than all-electron PySCF's, by up to 0.6 eV, and some metals' were off by as large a share or more. A small shift whose initial- and final-state parts nearly cancel can be off by a larger one. A member with unlike atoms of an element gives the sort that its note names. Unless the quantity names an element, that atom can be of another element from one member to the next, as the one that binds comes first. Outside metals each face has its own zero, its vacuum level, so a change of binding energy between faces includes that of their potentials, and spectra wouldn't show it as it stands. Members can differ in their site and coverage, and their own records have the known errors."], "members": [{"member": "bare Si(100), with buckled dimers (p(2×2))", "note": "3d5/2 of Sn in Sn(NMe2)4, bonded to 4 N; its own record has a doubt; its sort is unchecked against measurements. Its energy was slow to settle, probably as electrons drifted into a level that the hole pulls down, so every functional's value may include some or all of that transfer.", "HSE06": 491.69, "PBEsol": 491.25}, {"member": "bare Ge(100), with buckled dimers (p(2×2))", "note": "3d5/2 of Sn in Sn(NMe2)4, bonded to 4 N; its own record has a doubt; its sort is unchecked against measurements. Its energy was slow to settle, probably as electrons drifted into a level that the hole pulls down, so every functional's value may include some or all of that transfer.", "HSE06": 491.2, "PBEsol": 490.72}]}, {"quantity": "shift from free Sn(NMe2)4's Sn bonded to 4 N, in eV", "methods_and_checks": ["Plane-wave PAW DFT in VASP 6.6.1, as the difference of total energies with and without a core hole, corrected on a surface for the hole's periodic images. Each functional takes the same structure, which r²SCAN+rVV10 in our DFT code relaxed, mostly from a learned potential's proposal. Each element's binding energies are tied to one measured line, so the functionals' agreement on their size shows little, and it's their changes between members that test them. The runs have a frozen core, and on our test molecules r²SCAN's 2p shifts of Al, Si, P and S were on average 6 to 7% larger than all-electron PySCF's, by up to 0.6 eV, and some metals' were off by as large a share or more. A small shift whose initial- and final-state parts nearly cancel can be off by a larger one. A member with unlike atoms of an element gives the sort that its note names. Unless the quantity names an element, that atom can be of another element from one member to the next, as the one that binds comes first. Outside metals each face has its own zero, its vacuum level, so a change of binding energy between faces includes that of their potentials, and spectra wouldn't show it as it stands. Members can differ in their site and coverage, and their own records have the known errors."], "members": [{"member": "bare Si(100), with buckled dimers (p(2×2))", "note": "3d5/2 of Sn in Sn(NMe2)4, bonded to 4 N; counted from free Sn(NMe2)4's Sn bonded to 4 N; its own record has a doubt; its sort is unchecked against measurements. Its energy was slow to settle, probably as electrons drifted into a level that the hole pulls down, so every functional's value may include some or all of that transfer.", "HSE06": 0.11, "PBEsol": -0.08}, {"member": "bare Ge(100), with buckled dimers (p(2×2))", "note": "3d5/2 of Sn in Sn(NMe2)4, bonded to 4 N; counted from free Sn(NMe2)4's Sn bonded to 4 N; its own record has a doubt; its sort is unchecked against measurements. Its energy was slow to settle, probably as electrons drifted into a level that the hole pulls down, so every functional's value may include some or all of that transfer.", "HSE06": -0.39, "PBEsol": -0.61}]}, {"quantity": "N 1s binding energy from the clean face's vacuum level, in eV", "methods_and_checks": ["Plane-wave PAW DFT in VASP 6.6.1, as the difference of total energies with and without a core hole, corrected on a surface for the hole's periodic images. Each functional takes the same structure, which r²SCAN+rVV10 in our DFT code relaxed, mostly from a learned potential's proposal. Each element's binding energies are tied to one measured line, so the functionals' agreement on their size shows little, and it's their changes between members that test them. The runs have a frozen core, and on our test molecules r²SCAN's 2p shifts of Al, Si, P and S were on average 6 to 7% larger than all-electron PySCF's, by up to 0.6 eV, and some metals' were off by as large a share or more. A small shift whose initial- and final-state parts nearly cancel can be off by a larger one. A member with unlike atoms of an element gives the sort that its note names. Unless the quantity names an element, that atom can be of another element from one member to the next, as the one that binds comes first. Outside metals each face has its own zero, its vacuum level, so a change of binding energy between faces includes that of their potentials, and spectra wouldn't show it as it stands. Members can differ in their site and coverage, and their own records have the known errors."], "members": [{"member": "bare Si(100), with buckled dimers (p(2×2))", "note": "1s of N in Sn(NMe2)4, bonded to 2 C and Sn, and to Si of the surface; its sort is unchecked against measurements", "r²SCAN": 404.67, "HSE06": 404.78, "PBEsol": 404.7}, {"member": "bare Ge(100), with buckled dimers (p(2×2))", "note": "1s of N in Sn(NMe2)4, bonded to 2 C and Sn, and to Ge of the surface; its own record has a doubt; its sort is unchecked against measurements. Its energy was slow to settle, probably as electrons drifted into a level that the hole pulls down, so every functional's value may include some or all of that transfer.", "HSE06": 404.09, "PBEsol": 403.96}]}, {"quantity": "shift from free Sn(NMe2)4's N bonded to 2 C and Sn, in eV", "methods_and_checks": ["Plane-wave PAW DFT in VASP 6.6.1, as the difference of total energies with and without a core hole, corrected on a surface for the hole's periodic images. Each functional takes the same structure, which r²SCAN+rVV10 in our DFT code relaxed, mostly from a learned potential's proposal. Each element's binding energies are tied to one measured line, so the functionals' agreement on their size shows little, and it's their changes between members that test them. The runs have a frozen core, and on our test molecules r²SCAN's 2p shifts of Al, Si, P and S were on average 6 to 7% larger than all-electron PySCF's, by up to 0.6 eV, and some metals' were off by as large a share or more. A small shift whose initial- and final-state parts nearly cancel can be off by a larger one. A member with unlike atoms of an element gives the sort that its note names. Unless the quantity names an element, that atom can be of another element from one member to the next, as the one that binds comes first. Outside metals each face has its own zero, its vacuum level, so a change of binding energy between faces includes that of their potentials, and spectra wouldn't show it as it stands. Members can differ in their site and coverage, and their own records have the known errors."], "members": [{"member": "bare Si(100), with buckled dimers (p(2×2))", "note": "1s of N in Sn(NMe2)4, bonded to 2 C and Sn, and to Si of the surface; counted from free Sn(NMe2)4's N bonded to 2 C and Sn; its sort is unchecked against measurements", "r²SCAN": 1.29, "HSE06": 1.33, "PBEsol": 1.15}, {"member": "bare Ge(100), with buckled dimers (p(2×2))", "note": "1s of N in Sn(NMe2)4, bonded to 2 C and Sn, and to Ge of the surface; counted from free Sn(NMe2)4's N bonded to 2 C and Sn; its own record has a doubt; its sort is unchecked against measurements. Its energy was slow to settle, probably as electrons drifted into a level that the hole pulls down, so every functional's value may include some or all of that transfer.", "HSE06": 0.65, "PBEsol": 0.42}]}, {"quantity": "C 1s binding energy from the clean face's vacuum level, in eV", "methods_and_checks": ["Plane-wave PAW DFT in VASP 6.6.1, as the difference of total energies with and without a core hole, corrected on a surface for the hole's periodic images. Each functional takes the same structure, which r²SCAN+rVV10 in our DFT code relaxed, mostly from a learned potential's proposal. Each element's binding energies are tied to one measured line, so the functionals' agreement on their size shows little, and it's their changes between members that test them. The runs have a frozen core, and on our test molecules r²SCAN's 2p shifts of Al, Si, P and S were on average 6 to 7% larger than all-electron PySCF's, by up to 0.6 eV, and some metals' were off by as large a share or more. A small shift whose initial- and final-state parts nearly cancel can be off by a larger one. A member with unlike atoms of an element gives the sort that its note names. Unless the quantity names an element, that atom can be of another element from one member to the next, as the one that binds comes first. Outside metals each face has its own zero, its vacuum level, so a change of binding energy between faces includes that of their potentials, and spectra wouldn't show it as it stands. Members can differ in their site and coverage, and their own records have the known errors."], "members": [{"member": "bare Si(100), with buckled dimers (p(2×2))", "note": "1s of C in Sn(NMe2)4, bonded to 3 H and N; its sort is unchecked against measurements", "r²SCAN": 290.25, "HSE06": 290.27, "PBEsol": 290.15}, {"member": "bare Ge(100), with buckled dimers (p(2×2))", "note": "1s of C in Sn(NMe2)4, bonded to 3 H and N; its own record has a doubt; its sort is unchecked against measurements. Its energy was slow to settle, probably as electrons drifted into a level that the hole pulls down, so every functional's value may include some or all of that transfer.", "HSE06": 291.12, "PBEsol": 290.97}]}, {"quantity": "shift from free Sn(NMe2)4's C bonded to 3 H and N, in eV", "methods_and_checks": ["Plane-wave PAW DFT in VASP 6.6.1, as the difference of total energies with and without a core hole, corrected on a surface for the hole's periodic images. Each functional takes the same structure, which r²SCAN+rVV10 in our DFT code relaxed, mostly from a learned potential's proposal. Each element's binding energies are tied to one measured line, so the functionals' agreement on their size shows little, and it's their changes between members that test them. The runs have a frozen core, and on our test molecules r²SCAN's 2p shifts of Al, Si, P and S were on average 6 to 7% larger than all-electron PySCF's, by up to 0.6 eV, and some metals' were off by as large a share or more. A small shift whose initial- and final-state parts nearly cancel can be off by a larger one. A member with unlike atoms of an element gives the sort that its note names. Unless the quantity names an element, that atom can be of another element from one member to the next, as the one that binds comes first. Outside metals each face has its own zero, its vacuum level, so a change of binding energy between faces includes that of their potentials, and spectra wouldn't show it as it stands. Members can differ in their site and coverage, and their own records have the known errors."], "members": [{"member": "bare Si(100), with buckled dimers (p(2×2))", "note": "1s of C in Sn(NMe2)4, bonded to 3 H and N; counted from free Sn(NMe2)4's C bonded to 3 H and N; its sort is unchecked against measurements", "r²SCAN": -0.72, "HSE06": -0.71, "PBEsol": -0.8}, {"member": "bare Ge(100), with buckled dimers (p(2×2))", "note": "1s of C in Sn(NMe2)4, bonded to 3 H and N; counted from free Sn(NMe2)4's C bonded to 3 H and N; its own record has a doubt; its sort is unchecked against measurements. Its energy was slow to settle, probably as electrons drifted into a level that the hole pulls down, so every functional's value may include some or all of that transfer.", "HSE06": 0.14, "PBEsol": 0.02}]}, {"quantity": "shift from the substrate's own line, of a surface atom that the species has changed, in eV", "methods_and_checks": ["Plane-wave PAW DFT in VASP 6.6.1, as the difference of total energies with and without a core hole, corrected on a surface for the hole's periodic images. Each functional takes the same structure, which r²SCAN+rVV10 in our DFT code relaxed, mostly from a learned potential's proposal. Each element's binding energies are tied to one measured line, so the functionals' agreement on their size shows little, and it's their changes between members that test them. The runs have a frozen core, and on our test molecules r²SCAN's 2p shifts of Al, Si, P and S were on average 6 to 7% larger than all-electron PySCF's, by up to 0.6 eV, and some metals' were off by as large a share or more. A small shift whose initial- and final-state parts nearly cancel can be off by a larger one. A member with unlike atoms of an element gives the sort that its note names. Unless the quantity names an element, that atom can be of another element from one member to the next, as the one that binds comes first. Outside metals each face has its own zero, its vacuum level, so a change of binding energy between faces includes that of their potentials, and spectra wouldn't show it as it stands. Members can differ in their site and coverage, and their own records have the known errors."], "members": [{"member": "bare Si(100), with buckled dimers (p(2×2))", "note": "2p3/2 of surface Si bonded to 3 Si, and to N of the species; its sort is unchecked against measurements", "r²SCAN": 0.74, "HSE06": 0.79, "PBEsol": 0.67}, {"member": "bare Ge(100), with buckled dimers (p(2×2))", "note": "3d5/2 of surface Ge bonded to 3 Ge, and to N of the species; its sort is unchecked against measurements", "r²SCAN": 0.36, "HSE06": 0.43, "PBEsol": 0.28}], "agreement": {"margin": 0.1, "all methods": {"on_each_member's_sign": {"agree": 2, "disagree": 0}, "on_each_pair's_order": {"agree": 1, "disagree": 0}}, "HSE06 against r²SCAN": {"on_each_member's_sign": {"agree": 2, "disagree": 0}, "on_each_pair's_order": {"agree": 1, "disagree": 0}, "mean_difference": 0.06, "mean_absolute_difference_as_percent_of_the_mean_size": 10.9, "mean_absolute_difference_in_changes_between_members_as_percent_of_their_mean_size": 5.3}, "PBEsol against r²SCAN": {"on_each_member's_sign": {"agree": 2, "disagree": 0}, "on_each_pair's_order": {"agree": 1, "disagree": 0}, "mean_difference": -0.075, "mean_absolute_difference_as_percent_of_the_mean_size": 13.6, "mean_absolute_difference_in_changes_between_members_as_percent_of_their_mean_size": 2.6}}}]}